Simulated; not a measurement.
{"formula": "YTa3N6", "space_group": "P2_1/m", "property": "dielectric response", "method": {"name": "r²SCAN perturbation theory, at 0 K", "program": "dft", "known_error": "In our tests against measurements, in r²SCAN, electronic permittivities over 5, in transition metals' compounds, were typically 16% too high (12 crystals)."}, "notes": ["In our tests on crystals that have gaps under 1.5 eV and no Pb or Bi, the electronic permittivity was up to 40% off.", "The indices and the reflectance, at normal incidence, hold well below the gap and above the vibrations, and the polarisability is by Clausius and Mossotti's relation. A single permittivity is a mean over directions, and the single index and the reflectance follow from the mean electronic permittivity. The principal indices are listed lowest first, and the birefringence is their spread.", "Tensors have x along a and y in the plane of a and b, and a Born tensor is that of the atom at its site's listed position, with a row for each direction of the field. An element's sites are numbered in the structure's order.", "The listed frequencies are harmonic, at Γ and transverse, with each degenerate set given once, and a negative one is imaginary. Stability away from Γ wasn't calculated.", "The values leave out spin–orbit coupling."], "caution": "Some of these results are doubtful; see the notes after them.", "values": {"static_permittivity": null, "electronic_permittivity": 11.4, "ionic_permittivity": null, "refractive_index": 3.37, "principal_refractive_indices": [3.192, 3.407, 3.502], "birefringence": 0.31, "reflectance_below_the_gap": 0.294, "electronic_polarisability_Å3_per_formula_unit": 21.0, "static_permittivity_tensor": null, "electronic_permittivity_tensor": [[10.5, 0, 0.6], [0, 12.3, 0], [0.6, 0, 11.3]], "born_charges_e": [{"site": "Y", "mean": 4.37, "tensor": [[5.42, 0, -0.1], [0, 3.44, 0], [-0.04, 0, 4.27]]}, {"site": "Ta1", "mean": 7.01, "tensor": [[7.27, 0, 1.37], [0, 8.99, 0], [1.42, 0, 4.77]]}, {"site": "Ta2", "mean": 6.44, "tensor": [[4.17, 0, 0.09], [0, 7.4, 0], [0.22, 0, 7.75]]}, {"site": "Ta3", "mean": 6.63, "tensor": [[5.2, 0, 0.43], [0, 7.78, 0], [0.44, 0, 6.91]]}, {"site": "N1", "mean": -4.08, "tensor": [[-4.38, 0, -0.55], [0, -4.75, 0], [-0.99, 0, -3.12]]}, {"site": "N2", "mean": -4.23, "tensor": [[-4.33, 0, 0.23], [0, -4.32, 0], [0.09, 0, -4.05]]}, {"site": "N3", "mean": -3.93, "tensor": [[-3.02, 0, 0.02], [0, -4.2, 0], [0.05, 0, -4.58]]}, {"site": "N4", "mean": -3.83, "tensor": [[-3.42, 0, -0.59], [0, -4.44, 0], [-0.31, 0, -3.61]]}, {"site": "N5", "mean": -4.2, "tensor": [[-2.71, 0, -0.47], [0, -5.37, 0], [-0.2, 0, -4.51]]}, {"site": "N6", "mean": -4.18, "tensor": [[-4.19, 0, -0.44], [0, -4.53, 0], [-0.68, 0, -3.82]]}], "infrared_active_frequencies_cm-1": [-3, 60, 78, 87, 112, 126, 183, 192, 208, 241, 261, 281, 304, 403, 406, 422, 469, 474, 530, 533, 563, 591, 624, 636, 697, 743, 787], "permittivity_that_each_adds": null, "other_optical_frequencies_cm-1": [16, 82, 82, 89, 102, 121, 134, 142, 186, 197, 217, 251, 292, 353, 373, 404, 410, 438, 474, 540, 541, 557, 576, 597, 638, 646, 693, 710, 777, 808], "highest_polar_longitudinal_frequency_cm-1": 789}, "structure": {"cell": {"a": 8.531, "b": 3.151, "c": 8.862, "beta": 107.64}, "sites": [["Y", "2e", 0.0761, 0.25, 0.1959], ["Ta", "2e", 0.1641, 0.25, 0.5853], ["Ta", "2e", 0.4849, 0.25, 0.3273], ["Ta", "2e", 0.6807, 0.25, 0.0098], ["N", "2e", 0.1389, 0.25, 0.9496], ["N", "2e", 0.3866, 0.25, 0.5332], ["N", "2e", 0.4719, 0.25, 0.0956], ["N", "2e", 0.6928, 0.25, 0.767], ["N", "2e", 0.7542, 0.25, 0.2732], ["N", "2e", 0.9259, 0.25, 0.5918]], "relaxed_in": "r²SCAN", "starting_structure": "a calculated one from the Alexandria database"}, "ground_state": {"method": "r²SCAN", "program": "dft", "energy_above_hull_meV_per_atom": 58, "magnetic_order": "none"}, "notes_on_the_results": {"notes": ["The least direct gap is only 0.84 eV in r²SCAN, whose gaps are usually too narrow, so the electronic permittivity and the figures that grow with it may be too large. In our tests r²SCAN's ε∞ was 7% above measurement in GaAs, but 29% in Cu₂O, whose band edge has d states.", "The static permittivity is too unsure to count as a result. A polar vibration, at 3i cm⁻¹, is too near zero to tell whether the crystal would distort, since for such a vibration a real frequency under 20 cm⁻¹ can't be told from an imaginary one. From the electrons and the real vibrations alone, the static permittivity would be 105 along b, and from 55.4 to 67.8 in the plane of a and c, with a mean of 76.2. That leaves out a polar vibration that came out imaginary or at zero, so a real crystal's value may be far higher for a field along that vibration's dipole.", "The lowest optical vibration's kinetic energy is 78% Ta and 13% Y, and the highest one's 98% N.", "By site, the lowest vibration's kinetic energy is 70% Ta1 and 13% Y.", "The structure's symmetry forbids piezoelectricity.", "The remaining notes are on the crystal's structure and ground state.", "At its size, the gap in r²SCAN is typically 20 to 40% too narrow, by our tests, and can be under half the real one."]}, "run_times": {"this_property": ["r²SCAN DFPT Γ-point phonons, permittivity and Born charges with their ground state (20 atoms, 90 k-points, further k-points of its own for the field's response): 2.9 min on 16 vCPUs (AMD EPYC).", "r²SCAN DFPT Γ-point phonons with their ground state (20 atoms, 384 k-points): 2.7 min on 16 vCPUs (AMD EPYC).", "Together these used 90 vCPU-minutes."]}}